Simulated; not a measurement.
{"formula": "PrIn2Cl5", "space_group": "Pnma", "property": "refractive index and optical absorption", "method": {"name": "r²SCAN+rVV10 by independent particles, moved to HSE06's gap, without excitons, local fields, phonons or spin–orbit coupling", "program": "our DFT code", "known_error": "We have no test with 4f electrons held in the core, and in our tests on 54 other crystals with direct gaps over 1.2 eV, it missed the refractive index measured below the gap by 3% on average."}, "notes": ["The 4f electrons of Pr are held in the core, so every transition from or to them is missing, and the real crystal can absorb light below these onsets.", "Spin–orbit coupling, which is left out, may lower the onsets.", "The onsets share the error of HSE06's gap. In our tests on six semiconductors with 4f electrons in the core, HSE06's gap was narrower than the measured one, mostly an edge of absorption, by 0.35 eV on average and by up to 0.6.", "The remaining notes are on the crystal's structure and ground state.", "Pr is calculated as trivalent, with its 4f electrons held in the core, so their moment and levels are left out. Its PAW file is pslibrary's, regenerated with an added f projector that was set by agreement with VASP.", "The gap in r²SCAN+rVV10 is usually too narrow, but the 4f levels that are left out, above all Pr's and Tb's, can really lie inside a wide gap, and make the real one narrower still."], "structure": {"cell": {"a": 12.559, "b": 8.832, "c": 7.991}, "sites": [["Pr", "4c", 0.0067, 0.25, 0.0785], ["In", "8d", 0.1703, 0.0091, 0.5572], ["Cl", "4c", 0.0038, 0.25, 0.4306], ["Cl", "4c", 0.1913, 0.25, 0.8875], ["Cl", "4c", 0.2884, 0.25, 0.3415], ["Cl", "8d", 0.0738, 0.5457, 0.1719]], "relaxed_in": "r²SCAN+rVV10", "starting_structure": "a calculated one from the Materials Project"}, "values": {"refractive_index_at_long_wavelengths": 2.11, "electronic_permittivity": 4.47, "refractive_index_at_589_nm": 2.21, "refractive_index_at_589_nm_by_polarisation": {"along a": 2.21, "along b": 2.23, "along c": 2.19}, "birefringence_at_long_wavelengths": 0.034, "birefringence_at_589_nm": 0.038, "abbe_number": 15, "onset_of_direct_absorption_at_1_per_μm_eV": 3.54, "onset_above_band_gap_eV": 0.37, "onset_of_direct_absorption_at_10_per_μm_eV": 3.91, "direct_absorption_at_589_nm_per_μm": 0, "efficiency_of_an_ideal_solar_cell_0.5_μm_thick_by_direct_absorption_percent": 1.1}, "ground_state": {"method": "r²SCAN+rVV10", "program": "our DFT code", "energy_above_hull_meV_per_atom": 12, "magnetic_order_without_4f_moments": "none"}, "notes_on_the_results": {"notes": ["Every transition is moved up by 0.51 eV, which makes the least direct gap 3.23 eV, as in HSE06. The band gap in HSE06 is 3.16 eV, and without phonons nothing is absorbed between the two.", "The transition across r²SCAN+rVV10's least direct gap, at Γ, is forbidden or nearly so: its Kane energy 2|p|²/m is under 0.01 eV. The first transition at that point whose mean Kane energy is 1 eV or more lies 0.30 eV higher.", "Direct absorption that is under 1 per μm, but can still matter in a thick piece, begins at the least direct gap of 3.23 eV.", "Some polarisation reaches 1 per μm at 3.50 eV, and at 3.74 eV all of them do, a spread of 0.24 eV. By axis, it is first reached at 3.74 eV along a, 3.54 eV along b and 3.50 eV along c.", "Up to 10 eV, the mean ε₂, smoothed by 0.1 eV, has a peak of 6.6 at 6.4 eV.", "Sunlight (AM1.5G) offers 1.2 mA/cm² above the band gap of 3.16 eV, of which a film 500 nm thick on a mirror, with no reflection at its front, absorbs 0.4 by direct transitions. With only the radiative loss of a perfect absorber with that gap, a film's efficiency would be 1.1%."]}, "run_times": {"this_property": ["Our DFT code, HSE06 single point with band energies, 2 runs (32 atoms, 12 k-points): 3.0 min (bands at 1 k-point) and 6.1 min (bands at 6 k-points) on 32 vCPUs (AMD EPYC).", "Our DFT code, r²SCAN+rVV10 single point with independent-particle optics (32 atoms, 24 k-points, 12-point k-mesh for the optics, 321 bands, k·p interpolation between the k-points): 89 s on 16 vCPUs (AMD EPYC).", "Our DFT code, r²SCAN+rVV10 single point with independent-particle optics (32 atoms, 24 k-points, 1 k-point for the optics, 87 empty bands): 45 s on 16 vCPUs (AMD EPYC).", "Together these used 5.4 vCPU-hours."]}}